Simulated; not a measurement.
{"formula": "AlP", "space_group": "F-43m", "property": "point defect", "of": {"defect": "Co on Al's site"}, "method": {"name": "HSE06 supercell at one k-point, with the atoms relaxed from where r²SCAN left them after a search in PBEsol, and corrected for its size, with r²SCAN's changes of energy in a larger supercell of 128 atoms", "program": "VASP 6.6.1, with our DFT code for the band gap and the permittivities, and pydefect 0.10.1 for the correction", "known_error": "Twelve levels of V to Ni in five semiconductors, none an oxide or halide, lay 0.2 eV too near the valence band on average and up to 0.75; those tests had no larger supercell and no relaxation in the hybrid."}, "notes": ["Where Co has a partly filled d or f shell, its levels are less sure, since its starting structures and spins are r²SCAN's, and a hybrid too can misplace such a shell.", "An electron that might trap itself beside it wasn't sought. Only the nearest neighbours are listed, so longer bonds may be left out.", "The remaining notes are on the crystal's structure and ground state.", "The gap in r²SCAN is typically 20 to 30% too narrow, by our tests."], "caution": "Some of these results are doubtful; see the notes after them.", "values": {"host_band_gap_eV": 2.29, "stable_charges": null, "transition_levels": [{"charges": "+1/0", "above_valence_band_eV": null, "below_conduction_band_eV": null}, {"charges": "0/-1", "above_valence_band_eV": 0.58, "below_conduction_band_eV": 1.71}], "capture_of_a_carrier": {"charge_before": 0, "captures": "electron", "zero_phonon_line_eV": 1.71, "relaxation_energy_eV": 0.18, "mean_phonon_energy_meV": 44, "huang_rhys_factor": null, "classical_barrier_to_nonradiative_capture_eV": null, "emission_peak_if_radiative_eV": 1.53, "emission_width_at_300_K_eV": 0.25}}, "structure": {"cell": {"a": 5.479}, "sites": [["Al", "4a", 0, 0, 0], ["P", "4c", 0.25, 0.25, 0.25]], "relaxed_in": "r²SCAN", "starting_structure": "a measured one from the Crystallography Open Database"}, "ground_state": {"method": "r²SCAN", "program": "our DFT code", "energy_above_hull_meV_per_atom": 0, "magnetic_order": "none"}, "notes_on_the_results": {"notes": ["Charges from +2 to −4 were calculated, in a supercell of 54 atoms whose images lie 11.6 Å apart. There, at one mean-value k-point, away from Γ, VASP relaxed 32 defect structures with PBEsol, and then, with r²SCAN, the best at each charge that the defect held. A relaxation stops, often at its first step in the second functional, once it is predicted to gain under 4 meV more in the first or 8 meV in the second, and that gain is counted. One that runs out of steps may have up to 50 meV left. The size correction (after Kumagai and Oba) uses a static permittivity of 9.5.", "VASP then relaxed the perfect cell and six of the defect's structures in HSE06, on the same lattice. The perfect cell's atoms hardly moved. The valence-band top is the perfect cell's highest level, moved by r²SCAN's step from its k-point to the true top, and the gap of 2.3 eV is HSE06's by our DFT code.", "A carrier is widely spread in the hybrid. In so small a cell its exchange with itself and the size correction then make its level too deep, so that isn't settled.", "With r²SCAN, VASP also relaxed the states that are stable or nearly so in a larger supercell, of 128 atoms whose images lie 15.5 Å apart, and corrected them likewise. That changed their energies by −0.08 eV at +2, +0.05 eV at +1, +0.09 eV at 0 and 0.00 eV at −1. HSE06 wasn't run in that cell, and its energies at those charges are given the same changes.", "As the Fermi level rises through the gap, the defect's charge seems to go from +1 to 0, then −1. (+1/0) isn't settled, and came out 0.11 eV above the valence-band top and 2.18 eV below the conduction-band bottom. (0/−1) lies 0.58 eV above the valence-band top and 1.71 eV below the conduction-band bottom.", "Counting from the valence-band top, the study from r²SCAN's energies, in the same gap, has (+1/0) at 0.42 eV; (0/−1) at 0.88 eV.", "At a charge of 0, with two unpaired electrons and 86% of the atoms' spin on one Co, it has 4 P at 2.35 Å, where Al had 4 P at 2.37 Å. At a charge of −1, with three unpaired electrons and 95% of the atoms' spin on one Co, it has 4 P at 2.35 Å, where Al had 4 P at 2.37 Å. At a charge of +1, with one unpaired electron and 74% of the atoms' spin on one Co, it has 4 P at 2.32 to 2.36 Å, where Al had 4 P at 2.37 Å.", "The defect's own relaxation in HSE06 gained 0.00 eV at +2, 0.16 eV at +1, 0.09 eV at 0, 0.04 eV at −1, 0.04 eV at −2 and 0.01 eV at −4. At a charge of +1 a carrier has a wide orbital, which in so small a cell gains up to 0.12 eV too much by exchange with itself, so it may be bound that much less.", "At a charge of 0 the defect can capture an electron from the conduction-band bottom, which frees 1.71 eV. The atoms then move, by 1.1 amu^½ Å in mass-weighted distance, and give 0.18 eV to phonons, so the emission peaks at 1.53 eV. Of that relaxation, 0.05 eV is the correction for the cell's size, mostly for the ions' polarisation beyond it. The motion and its forces are only those within the cell. By the forces that set off that motion, the phonons' mean energy is 44 meV. That makes the band 0.21 eV wide at half its height in the cold, and 0.25 eV at 300 K. The classical barrier to capture and the Huang–Rhys factor are too sensitive to the small forces that were left on the initial structure to be given. Any error in HSE06's gap passes into these energies. Stiff modes rule the phonons' mean energy, so a Huang–Rhys factor made from it would be a lower bound. This isn't the light of a transition within Co's own d or f shells, which wasn't calculated. In our one test, HSE06 put the emission of C in GaN 0.6 eV too low.", "At least one of VASP's SCFs in the hybrid diverged. Our script discards such an SCF and tries again, with gentler mixing or else by direct minimisation (ALGO = All), which the inputs here may not show. A retry can fail too, or end in an electronic state that isn't the lowest."]}, "run_times": {"this_property": ["Our DFT code, r²SCAN single point (2 atoms, 6×6×6 k-mesh): 3 s on 4 vCPUs (Intel Xeon).", "Our DFT code, HSE06 single point with band energies (2 atoms, 6×6×6 k-mesh, bands at 2 k-points): 7 s on 16 vCPUs (Intel Xeon).", "Our DFT code, r²SCAN single point with band energies (2 atoms, 432 k-points, bands at 4 k-points): 3 s on 4 vCPUs (Intel Xeon).", "Our DFT code, r²SCAN DFPT Γ-point phonons, permittivity and Born charges with their ground state (2 atoms, 6×6×6 k-mesh, 6×6×6 k-mesh for the density and further k-points of its own for the field's response): 7 s on 4 vCPUs (Intel Xeon).", "pydefect, finite-size charge corrections, 48 runs: 2 to 3 s each on 4 vCPUs, summing to 99 s.", "Its runs, timed or not, include those on the perfect crystal, and the semilocal search for the defect's structures."]}}